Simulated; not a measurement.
{"formula": "V4Cr2Si3C3", "space_group": "C2/c", "property": "Bader charges", "method": {"name": "r²SCAN, with Bader's analysis of the density", "program": "our DFT code", "known_error": "In our tests on over 100 crystals, our DFT code's and VASP's mean charges of an element differed by 0.01 e in the median, and by about 0.3 e at most, in perchlorates, where our DFT code's match a calculation with all the electrons."}, "notes": ["A Bader charge is not an oxidation state: in a salt it's usually smaller, and in an alloy it also counts how the atoms share the space.", "Our own script averages the atoms' charges, and gives any maximum of the density on a bond between two like atoms of a non-metal or metalloid to those atoms.", "Electrons between the atoms, as in an electride, count as an atom's unless the density has a maximum there.", "The remaining notes are on the crystal's structure and ground state.", "r²SCAN puts the magnetic metals Cr, Fe and Co too low in energy beside many of their compounds, so one that has been made can seem unstable, most of all where that element is among its competing phases.", "r²SCAN can give a metal moments that are too large, or that the real one lacks, and can choose the wrong order."], "structure": {"cell": {"a": 8.793, "b": 5.076, "c": 12.154, "beta": 103.96}, "sites": [["V", "8f", 0.1152, 0.0826, 0.0955], ["V", "8f", 0.2177, 0.0839, 0.4043], ["Cr", "8f", 0.054, 0.4162, 0.9106], ["Si", "4e", 0, 0.8952, 0.25], ["Si", "8f", 0.1559, 0.4275, 0.25], ["C", "4c", 0.25, 0.25, 0], ["C", "8f", 0.0841, 0.2475, 0.5]], "relaxed_in": "r²SCAN", "starting_structure": "a calculated one from the Open Quantum Materials Database"}, "values": {"mean_charges_e": {"V": 1.25, "Cr": 0.92, "Si": -0.66, "C": -1.63}, "mean_basin_volumes_Å3": {"V": 8.7, "Cr": 9.0, "Si": 16.1, "C": 10.1}}, "ground_state": {"method": "r²SCAN", "program": "our DFT code", "energy_above_hull_meV_per_atom": 80, "magnetic_order": "antiferromagnetic"}, "run_times": {"this_property": ["Our DFT code, r²SCAN single point with Bader charges (24 atoms, 405 k-points, spin-polarised): 3.4 min on 16 vCPUs (AMD EPYC)."]}}